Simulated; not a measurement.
{"formula": "Zn(OH)2", "space_group": "P2_12_12_1", "property": "Raman spectrum", "method": {"name": "harmonic modes at Γ, from force constants, Born charges and Raman tensors by perturbation theory in r²SCAN, with Placzek's formula for a powder's areas at 532 nm and 300 K, off resonance", "program": "The DFT code, with our own scripts for the modes, their symmetries and their areas", "known_error": "In our tests on 40 insulators, half of 110 measured Raman lines were met within 1.4%, and nine in ten within 7%; the line of largest area was the one that is measured strongest in 8 of 10 crystals (whose spectra we took from memory), and no efficiency was set against a measured one."}, "notes": ["Strongest means of largest area. Widths aren't calculated, and a narrow line may stand taller.", "Only a few kinds of bond are examined in naming a mode's motion, so it may also stretch others.", "Stability away from Γ wasn't calculated.", "The remaining notes are on the crystal's structure and ground state.", "The gap in r²SCAN is typically 20 to 30% too narrow, by our tests."], "structure": {"cell": {"a": 4.921, "b": 5.236, "c": 8.063}, "sites": [["Zn", "4a", 0.0617, 0.1561, 0.1268], ["O", "4a", 0.1349, 0.6107, 0.5821], ["O", "4a", 0.1872, 0.836, 0.2201], ["H", "4a", 0.143, 0.1376, 0.7827], ["H", "4a", 0.1953, 0.4366, 0.6086]], "relaxed_in": "r²SCAN", "starting_structure": "a calculated one from the Materials Project"}, "values": {"lines_allowed_by_symmetry": 57, "strongest_line_cm-1": 3255, "strongest_line_percent_of_area": 44, "strongest_line_efficiency_1e-9_per_cm_per_sr": 170, "total_efficiency_1e-9_per_cm_per_sr": 390, "lines": [{"frequency_cm-1": 66, "symmetry": "A", "area_percent_of_strongest": 2, "kinetic_energy_and_motion": "Zn 68%, O 30%"}, {"frequency_cm-1": 90, "symmetry": "A", "area_percent_of_strongest": 2, "kinetic_energy_and_motion": "Zn 86%"}, {"frequency_cm-1": 112, "symmetry": "B1", "area_percent_of_strongest": "<1", "kinetic_energy_and_motion": "Zn 54%, O 44%"}, {"frequency_cm-1": 123, "symmetry": "B1", "area_percent_of_strongest": "<1", "kinetic_energy_and_motion": "Zn 71%, O 27%"}, {"frequency_cm-1": 126, "symmetry": "B3", "area_percent_of_strongest": "<1", "kinetic_energy_and_motion": "Zn 82%, O 17%"}, {"frequency_cm-1": 133, "symmetry": "B2", "area_percent_of_strongest": "<1", "kinetic_energy_and_motion": "Zn 75%, O 24%"}, {"frequency_cm-1": 141, "symmetry": "B2", "area_percent_of_strongest": "<1", "kinetic_energy_and_motion": "Zn 83%, O 16%"}, {"frequency_cm-1": 151, "symmetry": "A", "area_percent_of_strongest": "<1", "kinetic_energy_and_motion": "O 78%, Zn 18%; shifts OH groups"}, {"frequency_cm-1": 153, "symmetry": "A", "area_percent_of_strongest": "<1", "kinetic_energy_and_motion": "Zn 76%, O 23%"}, {"frequency_cm-1": 154, "symmetry": "B3", "area_percent_of_strongest": "<1", "kinetic_energy_and_motion": "Zn 75%, O 23%"}, {"frequency_cm-1": 192, "symmetry": "B2", "area_percent_of_strongest": 1, "kinetic_energy_and_motion": "O 79%, Zn 17%; shifts OH groups"}, {"frequency_cm-1": 205, "symmetry": "B3", "area_percent_of_strongest": "<1", "kinetic_energy_and_motion": "O 77%, Zn 19%; shifts OH groups"}, {"frequency_cm-1": 223, "symmetry": "B1", "area_percent_of_strongest": "<1", "kinetic_energy_and_motion": "O 63%, Zn 32%; shifts OH groups"}, {"frequency_cm-1": 244, "symmetry": "B3", "area_percent_of_strongest": "<1", "kinetic_energy_and_motion": "O 91%; shifts OH groups"}, {"frequency_cm-1": 253, "symmetry": "A", "area_percent_of_strongest": 3, "kinetic_energy_and_motion": "O 87%; shifts OH groups"}, {"frequency_cm-1": 262, "symmetry": "B1", "area_percent_of_strongest": "<1", "kinetic_energy_and_motion": "O 77%, Zn 21%; shifts OH groups"}, {"frequency_cm-1": 291, "symmetry": "B2", "area_percent_of_strongest": 3, "kinetic_energy_and_motion": "O 94%; shifts OH groups"}, {"frequency_cm-1": 382, "symmetry": "B2", "area_percent_of_strongest": "<1", "kinetic_energy_and_motion": "O 76%, Zn 19%; shifts OH groups"}, {"frequency_cm-1": 384, "symmetry": "A", "area_percent_of_strongest": 35, "kinetic_energy_and_motion": "O 92%; shifts OH groups"}, {"frequency_cm-1": 399, "symmetry": "B2", "area_percent_of_strongest": "<1", "kinetic_energy_and_motion": "O 75%, Zn 20%; shifts OH groups"}, {"frequency_cm-1": 401, "symmetry": "B3", "area_percent_of_strongest": "<1", "kinetic_energy_and_motion": "O 78%, Zn 18%; shifts OH groups"}, {"frequency_cm-1": 401, "symmetry": "B1", "area_percent_of_strongest": "<1", "kinetic_energy_and_motion": "O 75%, Zn 21%; shifts OH groups"}, {"frequency_cm-1": 410, "symmetry": "B3", "area_percent_of_strongest": "<1", "kinetic_energy_and_motion": "O 77%, Zn 20%; shifts OH groups"}, {"frequency_cm-1": 411, "symmetry": "A", "area_percent_of_strongest": 7, "kinetic_energy_and_motion": "O 82%; shifts OH groups"}, {"frequency_cm-1": 421, "symmetry": "B1", "area_percent_of_strongest": "<1", "kinetic_energy_and_motion": "O 75%, Zn 22%; shifts OH groups"}, {"frequency_cm-1": 475, "symmetry": "A", "area_percent_of_strongest": "<1", "kinetic_energy_and_motion": "O 82%; shifts OH groups"}, {"frequency_cm-1": 483, "symmetry": "A", "area_percent_of_strongest": 1, "kinetic_energy_and_motion": "O 82%; shifts OH groups"}, {"frequency_cm-1": 487, "symmetry": "B3", "area_percent_of_strongest": "<1", "kinetic_energy_and_motion": "O 84%; shifts OH groups"}, {"frequency_cm-1": 491, "symmetry": "B1", "area_percent_of_strongest": 1, "kinetic_energy_and_motion": "O 82%; shifts OH groups"}, {"frequency_cm-1": 499, "symmetry": "B2", "area_percent_of_strongest": "<1", "kinetic_energy_and_motion": "O 85%; shifts OH groups"}, {"frequency_cm-1": 517, "symmetry": "B2", "area_percent_of_strongest": "<1", "kinetic_energy_and_motion": "O 85%; shifts OH groups"}, {"frequency_cm-1": 521, "symmetry": "B3", "area_percent_of_strongest": "<1", "kinetic_energy_and_motion": "O 90%; shifts OH groups"}, {"frequency_cm-1": 544, "symmetry": "B1", "area_percent_of_strongest": "<1", "kinetic_energy_and_motion": "O 97%; shifts OH groups"}, {"frequency_cm-1": 790, "symmetry": "B1", "area_percent_of_strongest": 2, "kinetic_energy_and_motion": "H 93%; turns OH groups"}, {"frequency_cm-1": 800, "symmetry": "B3", "area_percent_of_strongest": 2, "kinetic_energy_and_motion": "H 94%; turns OH groups"}, {"frequency_cm-1": 821, "symmetry": "B2", "area_percent_of_strongest": "<1", "kinetic_energy_and_motion": "H 95%; turns OH groups"}, {"frequency_cm-1": 829, "symmetry": "A", "area_percent_of_strongest": 4, "kinetic_energy_and_motion": "H 95%; turns OH groups"}, {"frequency_cm-1": 959, "symmetry": "B1", "area_percent_of_strongest": "<1", "kinetic_energy_and_motion": "H 98%; turns OH groups"}, {"frequency_cm-1": 961, "symmetry": "B3", "area_percent_of_strongest": "<1", "kinetic_energy_and_motion": "H 97%; turns OH groups"}, {"frequency_cm-1": 966, "symmetry": "A", "area_percent_of_strongest": 1, "kinetic_energy_and_motion": "H 96%; turns OH groups"}, {"frequency_cm-1": 986, "symmetry": "B2", "area_percent_of_strongest": "<1", "kinetic_energy_and_motion": "H 94%; turns OH groups"}, {"frequency_cm-1": 1057, "symmetry": "A", "area_percent_of_strongest": 2, "kinetic_energy_and_motion": "H 94%; turns OH groups"}, {"frequency_cm-1": 1063, "symmetry": "B2", "area_percent_of_strongest": "<1", "kinetic_energy_and_motion": "H 95%; turns OH groups"}, {"frequency_cm-1": 1086, "symmetry": "B1", "area_percent_of_strongest": "<1", "kinetic_energy_and_motion": "H 94%; turns OH groups"}, {"frequency_cm-1": 1088, "symmetry": "B3", "area_percent_of_strongest": "<1", "kinetic_energy_and_motion": "H 93%; turns OH groups"}, {"frequency_cm-1": 1111, "symmetry": "A", "area_percent_of_strongest": "<1", "kinetic_energy_and_motion": "H 95%; turns OH groups"}, {"frequency_cm-1": 1124, "symmetry": "B2", "area_percent_of_strongest": "<1", "kinetic_energy_and_motion": "H 96%; turns OH groups"}, {"frequency_cm-1": 1172, "symmetry": "B1", "area_percent_of_strongest": "<1", "kinetic_energy_and_motion": "H 97%; turns OH groups"}, {"frequency_cm-1": 1178, "symmetry": "B3", "area_percent_of_strongest": "<1", "kinetic_energy_and_motion": "H 96%; turns OH groups"}, {"frequency_cm-1": 3255, "symmetry": "A", "area_percent_of_strongest": 100, "kinetic_energy_and_motion": "H 94%; stretches O–H"}, {"frequency_cm-1": 3257, "symmetry": "B2", "area_percent_of_strongest": 9, "kinetic_energy_and_motion": "H 94%; stretches O–H"}, {"frequency_cm-1": 3294, "symmetry": "B1", "area_percent_of_strongest": "<1", "kinetic_energy_and_motion": "H 94%; stretches O–H"}, {"frequency_cm-1": 3308, "symmetry": "B3", "area_percent_of_strongest": "<1", "kinetic_energy_and_motion": "H 94%; stretches O–H"}, {"frequency_cm-1": 3367, "symmetry": "B1", "area_percent_of_strongest": 5, "kinetic_energy_and_motion": "H 94%; stretches O–H"}, {"frequency_cm-1": 3379, "symmetry": "B3", "area_percent_of_strongest": 11, "kinetic_energy_and_motion": "H 94%; stretches O–H"}, {"frequency_cm-1": 3385, "symmetry": "A", "area_percent_of_strongest": 23, "kinetic_energy_and_motion": "H 94%; stretches O–H"}, {"frequency_cm-1": 3397, "symmetry": "B2", "area_percent_of_strongest": 2, "kinetic_energy_and_motion": "H 94%; stretches O–H"}], "optical_modes_by_where_symmetry_allows_them": {"Raman": "15A", "Raman and infrared": "14B1 + 14B2 + 14B3"}, "mean_electronic_permittivity": 2.59}, "ground_state": {"method": "r²SCAN", "program": "dft", "energy_above_hull_meV_per_atom": 1, "magnetic_order": "none"}, "notes_on_the_results": {"notes": ["In the vibration at 3255 cm⁻¹, with the largest move of an atom taken as 0.1 Å, the first-order changes of length include +0.06 to +0.11 Å for O–H (0.98 to 0.99 Å long).", "For the three strongest lines, the sites with at least 15% of the kinetic energy are: H1 (74%) and H2 (20%) in the A line at 3255 cm⁻¹; O2 (76%) and O1 (15%) in the A line at 384 cm⁻¹; H2 (74%) and H1 (20%) in the A line at 3385 cm⁻¹. An element's sites are numbered in the structure's order.", "Polar modes are given at their transverse frequencies, with only the Raman area that is scattered within about 15 cm⁻¹ of those. Their longitudinal and oblique waves scatter at other frequencies, up to 3444 cm⁻¹, and are left out of the lines, the total and the shares."]}, "run_times": {"this_property": ["r²SCAN DFPT Γ-point phonons, permittivity and Born charges with their ground state (20 atoms, 48 k-points, further k-points of its own for the field's response): 26 s on 16 vCPUs (AMD EPYC).", "r²SCAN DFPT Raman tensors and χ⁽²⁾ with their ground state (20 atoms, 24 k-points, 75-point k-mesh for the density and further k-points of its own for the field's response): 2.2 min on 16 vCPUs (Intel Xeon).", "Together these used 42 vCPU-minutes."]}}